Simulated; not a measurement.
{"material": "amorphous SiO₂/largely crystalline HfO₂ with an oxide layer of 50% Al and 50% B", "family": "dipole layers between amorphous silica and largely crystalline hafnia", "design": {"dopant": "Al", "codopant": "B", "share": 50}, "added_cations_1e14_per_cm2": {"Al": 3.63, "B": 3.63}, "method": "Learned potentials made this structure. NEP89 quenched the two films, and PET-MAD relaxed them, and then, with every mass set to 25 u, melted the middle of the stack at 5000 K, held it at 3200 K for 4.5 ps, cooled it to 1400 K in 9 ps and then to 100 K, and relaxed it. r²SCAN at 500 eV (PAW, Γ point, dipole correction) then relaxed it for up to 12 steps, towards 0.12 eV/Å. Atoms tagged 0 stayed where the potentials put them, and those tagged 2 moved as one body. The undoped stacks' and crystalline oxides' values were calculated beforehand in the DFT code, with the same PAW files. A threshold shift is the vacuum step of a blank, which is the same stack with a layer of HfO₂, less this stack's.", "check_against_measurements": "This method missed its check: for six elements, differences between mean shifts were 0.32 V off, where 0.25 was allowed and predicting no change gives 0.44. That supports a large change's direction, and not its size. The other quantities are unchecked. Measured with Al alone, in other stacks: +40 mV for each 10¹⁴/cm² (Suarez-Segovia et al., IEEE Electron Device Letters), and +0.12 V for 0.56 nm of its oxide (Zheng et al., IEEE Transactions on Electron Devices, 2022). No measured shift was compared for B.", "limits": "There is no silicon channel, gate metal or fixed charge, and the layer was put at the interface by hand. The potentials have no explicit long-range electrostatics. PET-MAD's energies favour large dipoles more than r²SCAN's do, so it probably exaggerates differences between layers. The slab's free faces can set its gap. The melt's height is fixed by an assumed volume for each oxide, which the added thickness mostly repeats.", "note": "This is one small glass. Its step scatters from glass to glass by 0.6 to 1.2 V, depending on the layer, so only the mean of many is a prediction. A state's shares are as the DFT code divides it among the atoms, and another division would give other shares.", "zero_of_the_shifts": "The blank only adds HfO₂ to HfO₂, which should shift nothing, yet its vacuum step lies 0.26 ± 0.05 V from that of the stack with no layer, for an unknown cause. So the zero of these shifts is unsure by about that much, and those from the blank were mostly more negative than the measured ones.", "threshold_shift_of_all_cells_V": {"mean": 0.003, "standard_error": 0.094, "cells": 128, "mean_from_the_stack_with_no_layer": 0.268}, "r2SCAN": {"vacuum_step_hafnia_less_silica_eV": -1.898, "slab_gap_eV": 4.325, "highest_filled_state_shares": {"O": 0.95, "Si": 0.0, "Hf": 0.04, "Al": 0.0, "B": 0.0}, "lowest_empty_state_shares": {"O": 0.4, "Si": 0.0, "Hf": 0.6, "Al": 0.0, "B": 0.0}, "threshold_shift_V": 0.532, "largest_force_left_eV_per_angstrom": 0.11, "dopants": {"Al": {"effective_coordination_number": 4.26, "oxygen_bond_angstrom": 1.813, "share_of_its_oxygens_on_Si": 0.12, "share_of_its_oxygens_on_Hf": 0.69}, "B": {"effective_coordination_number": 2.7, "oxygen_bond_angstrom": 1.337, "share_of_its_oxygens_on_Si": 0.36, "share_of_its_oxygens_on_Hf": 0.36}}, "Si_O_Si_bridges": 45, "oxygens_on_one_Si": 6, "O_O_bonds": 0}, "structure_from_the_learned_potentials": {"cell_angstrom": [10.5, 10.5, 29.0], "elements": "O O O O O Si Si O Si Si Si Si O O O O O O Si O O O Si O Si Si O Si Si O O O O O O Si O O O O Si O O O O Si Si Si O O O Si Si Si O O O O O O O Si O O O Si O O Si Si O O Hf O O O Hf Hf O O O O Hf O O Hf O O Hf O Hf O O O Hf O O O O O Hf Hf O O O O O O O Hf O O O O O O O Hf Hf Hf Hf O O O O O Hf O O Hf Hf O O Hf Hf O O Hf Hf O Hf Hf O O O Al B O O Al O B O O O O O Al O B Al O O B", "tags": "00011101110100101100001110110011101000110001010010101100001001111000111112211211212111211122221112222112222221121112112221112222221211211211122111111111111111111111", "positions_angstrom": [[0.65, 7.372, 8.848], [7.923, 1.244, 9.077], [8.606, 9.774, 6.064], [1.919, 3.122, 13.464], [2.913, 9.854, 10.718], [7.827, 6.718, 10.252], [7.054, 9.508, 6.507], [6.679, 7.078, 11.328], [8.15, 2.818, 9.412], [5.521, 6.194, 12.046], [3.577, 5.791, 7.439], [2.475, 9.495, 14.109], [9.646, 9.429, 8.372], [1.666, 3.479, 5.512], [8.846, 7.942, 10.295], [0.365, 2.667, 7.61], [10.474, 4.532, 12.46], [4.601, 5.799, 10.777], [6.63, 6.561, 7.242], [2.725, 1.775, 7.134], [2.504, 6.864, 6.84], [7.392, 6.573, 8.687], [1.245, 1.662, 13.236], [1.16, 1.272, 11.649], [6.671, 3.428, 11.912], [6.426, 0.661, 8.814], [5.701, 0.43, 10.214], [9.256, 4.121, 11.534], [10.016, 9.482, 6.804], [9.395, 3.806, 5.739], [9.496, 3.082, 10.291], [8.627, 5.431, 10.816], [4.71, 10.399, 12.558], [0.58, 0.2, 6.62], [5.712, 2.199, 12.269], [1.262, 1.297, 7.623], [8.175, 3.65, 8.052], [7.003, 2.709, 5.813], [6.851, 3.352, 10.278], [2.303, 4.781, 11.458], [0.353, 3.848, 6.463], [1.536, 0.612, 9.052], [5.041, 6.431, 7.531], [3.55, 1.745, 10.798], [3.737, 4.37, 6.693], [1.998, 8.65, 11.251], [5.783, 1.675, 6.122], [3.136, 2.977, 6.128], [8.18, 3.364, 12.502], [4.432, 2.27, 5.395], [8.542, 0.808, 17.728], [7.929, 3.869, 6.466], [3.042, 5.788, 10.445], [2.235, 0.816, 10.513], [6.676, 9.743, 8.079], [6.801, 7.912, 6.337], [5.627, 1.62, 7.757], [6.175, 0.134, 5.68], [4.822, 6.919, 13.28], [0.434, 5.36, 7.08], [0.163, 8.031, 6.387], [10.154, 8.456, 9.553], [0.512, 9.053, 10.772], [6.078, 4.768, 12.558], [2.044, 8.628, 12.849], [0.928, 6.899, 7.293], [2.892, 5.455, 8.87], [7.207, 5.324, 6.355], [4.903, 1.081, 11.443], [1.534, 4.609, 12.881], [2.501, 7.266, 10.707], [1.779, 5.748, 13.972], [9.954, 2.29, 18.057], [1.502, 0.014, 21.592], [10.247, 8.12, 23.602], [0.236, 7.216, 16.035], [6.672, 8.065, 17.474], [3.25, 1.431, 22.076], [1.527, 8.933, 17.924], [10.052, 1.24, 19.95], [6.751, 0.061, 23.547], [2.258, 0.581, 13.937], [10.248, 6.68, 22.079], [6.757, 9.015, 19.345], [3.273, 2.662, 16.761], [8.573, 5.17, 19.418], [4.998, 7.794, 21.788], [4.812, 9.054, 17.642], [1.494, 10.439, 19.386], [5.254, 1.26, 17.805], [4.999, 9.267, 23.177], [8.51, 5.266, 21.593], [3.249, 0.062, 23.548], [8.496, 7.792, 21.791], [6.697, 4.782, 16.934], [3.158, 3.941, 19.258], [6.77, 5.851, 20.046], [6.745, 8.12, 23.605], [4.999, 2.545, 21.785], [6.75, 5.31, 23.548], [4.999, 4.017, 23.176], [1.554, 5.083, 19.505], [1.652, 8.879, 15.303], [10.252, 5.311, 23.552], [3.249, 5.312, 23.55], [3.25, 8.122, 23.603], [8.51, 0.014, 21.593], [1.501, 5.264, 21.593], [10.251, 0.06, 23.55], [10.422, 7.762, 18.224], [8.052, 6.304, 17.803], [8.499, 2.543, 21.79], [5.13, 6.642, 18.183], [10.275, 9.211, 19.668], [6.615, 3.291, 15.737], [1.498, 7.792, 21.792], [3.222, 6.504, 19.953], [3.305, 7.819, 18.182], [3.248, 6.682, 22.077], [6.747, 6.681, 22.079], [1.499, 9.267, 23.178], [3.325, 6.945, 16.036], [5.362, 3.908, 18.159], [10.201, 6.465, 19.848], [5.004, 0.018, 21.592], [10.251, 2.87, 23.6], [8.5, 9.266, 23.178], [6.747, 2.871, 23.601], [1.502, 2.543, 21.788], [1.502, 4.016, 23.177], [8.424, 10.258, 19.509], [3.251, 2.87, 23.602], [8.746, 8.789, 17.665], [4.87, 5.278, 19.549], [6.748, 1.433, 22.077], [1.624, 4.471, 16.268], [10.438, 3.977, 19.158], [8.502, 4.016, 23.177], [5.084, 10.359, 19.357], [6.789, 1.003, 20.02], [6.44, 1.333, 16.127], [10.25, 1.429, 22.076], [5.0, 5.267, 21.591], [9.855, 9.34, 15.3], [10.267, 1.578, 13.872], [8.644, 10.056, 16.3], [0.354, 8.496, 15.494], [6.142, 6.717, 15.862], [4.094, 9.244, 14.512], [4.697, 7.281, 14.96], [8.362, 1.042, 15.198], [4.785, 10.376, 13.908], [1.589, 6.38, 18.002], [8.089, 3.74, 18.113], [5.271, 0.833, 14.68], [6.907, 9.7, 16.234], [3.289, 9.271, 19.653], [1.741, 6.194, 15.679], [3.466, 1.328, 19.734], [9.546, 1.778, 15.03], [4.044, 2.519, 18.413], [1.161, 1.289, 17.988], [9.995, 2.531, 16.057], [2.42, 3.521, 16.442]]}, "structure_after_r2SCAN": {"cell_angstrom": [10.5, 10.5, 29.0], "elements": "O O O O O Si Si O Si Si Si Si O O O O O O Si O O O Si O Si Si O Si Si O O O O O O Si O O O O Si O O O O Si Si Si O O O Si Si Si O O O O O O O Si O O O Si O O Si Si O O Hf O O O Hf Hf O O O O Hf O O Hf O O Hf O Hf O O O Hf O O O O O Hf Hf O O O O O O O Hf O O O O O O O Hf Hf Hf Hf O O O O O Hf O O Hf Hf O O Hf Hf O O Hf Hf O Hf Hf O O O Al B O O Al O B O O O O O Al O B Al O O B", "tags": "00011101110100101100001110110011101000110001010010101100001001111000111112211211212111211122221112222112222221121112112221112222221211211211122111111111111111111111", "positions_angstrom": [[0.65, 7.372, 8.848], [7.923, 1.244, 9.077], [8.606, 9.774, 6.064], [1.917, 2.978, 13.441], [2.912, 9.696, 10.638], [7.855, 6.693, 10.242], [7.054, 9.508, 6.507], [6.742, 6.991, 11.369], [8.156, 2.809, 9.404], [5.521, 6.151, 12.017], [3.577, 5.791, 7.439], [2.497, 9.396, 14.149], [9.646, 9.429, 8.372], [1.666, 3.479, 5.512], [8.834, 7.942, 10.288], [0.365, 2.667, 7.61], [10.545, 4.478, 12.392], [4.593, 5.905, 10.723], [6.63, 6.561, 7.242], [2.725, 1.775, 7.134], [2.504, 6.864, 6.84], [7.392, 6.573, 8.687], [1.266, 1.512, 13.23], [1.212, 1.096, 11.663], [6.672, 3.372, 11.906], [6.426, 0.661, 8.814], [5.729, 0.366, 10.212], [9.283, 4.109, 11.51], [10.016, 9.482, 6.804], [9.395, 3.806, 5.739], [9.497, 3.038, 10.293], [8.698, 5.415, 10.758], [4.712, 10.283, 12.539], [0.58, 0.2, 6.62], [5.781, 2.089, 12.27], [1.262, 1.297, 7.623], [8.175, 3.65, 8.052], [7.003, 2.709, 5.813], [6.857, 3.33, 10.277], [2.433, 4.594, 11.445], [0.353, 3.848, 6.463], [1.536, 0.612, 9.052], [5.041, 6.431, 7.531], [3.575, 1.618, 10.818], [3.737, 4.37, 6.693], [1.95, 8.566, 11.264], [5.783, 1.675, 6.122], [3.136, 2.977, 6.128], [8.182, 3.42, 12.506], [4.432, 2.27, 5.395], [8.576, 0.528, 17.678], [7.929, 3.869, 6.466], [3.031, 5.722, 10.455], [2.268, 0.69, 10.499], [6.676, 9.743, 8.079], [6.801, 7.912, 6.337], [5.627, 1.62, 7.757], [6.175, 0.134, 5.68], [4.841, 6.866, 13.265], [0.434, 5.36, 7.08], [0.163, 8.031, 6.387], [10.145, 8.452, 9.55], [0.486, 9.037, 10.784], [5.958, 4.672, 12.502], [2.008, 8.619, 12.859], [0.928, 6.899, 7.293], [2.892, 5.455, 8.87], [7.207, 5.324, 6.355], [4.938, 0.987, 11.456], [1.6, 4.47, 12.841], [2.305, 7.094, 10.838], [1.865, 5.584, 13.952], [10.026, 1.972, 18.023], [1.552, -0.359, 21.536], [10.296, 7.746, 23.546], [0.31, 6.994, 15.975], [6.734, 7.781, 17.403], [3.3, 1.058, 22.02], [1.578, 8.61, 17.909], [10.1, 0.896, 19.893], [6.801, -0.312, 23.491], [2.268, 0.486, 14.026], [10.298, 6.306, 22.023], [6.804, 8.695, 19.293], [3.333, 2.351, 16.665], [8.629, 4.856, 19.361], [5.048, 7.421, 21.732], [4.864, 8.736, 17.589], [1.546, 10.106, 19.334], [5.291, 0.952, 17.767], [5.049, 8.894, 23.121], [8.56, 4.892, 21.537], [3.299, -0.311, 23.492], [8.546, 7.418, 21.735], [6.744, 4.506, 16.9], [3.184, 3.611, 19.162], [6.818, 5.516, 19.983], [6.795, 7.747, 23.549], [5.048, 2.172, 21.729], [6.8, 4.937, 23.492], [5.049, 3.644, 23.12], [1.602, 4.767, 19.432], [1.736, 8.705, 15.343], [10.302, 4.938, 23.496], [3.299, 4.939, 23.494], [3.3, 7.748, 23.547], [8.56, -0.359, 21.537], [1.551, 4.891, 21.537], [10.301, -0.314, 23.494], [10.455, 7.452, 18.171], [8.13, 6.016, 17.757], [8.549, 2.17, 21.734], [5.193, 6.303, 18.126], [10.31, 8.868, 19.626], [6.682, 3.045, 15.698], [1.548, 7.419, 21.736], [3.258, 6.157, 19.892], [3.363, 7.505, 18.139], [3.297, 6.309, 22.021], [6.796, 6.308, 22.023], [1.549, 8.894, 23.122], [3.378, 6.731, 16.019], [5.416, 3.574, 18.112], [10.267, 6.133, 19.791], [5.054, -0.355, 21.536], [10.301, 2.497, 23.544], [8.549, 8.893, 23.122], [6.797, 2.498, 23.545], [1.552, 2.169, 21.732], [1.551, 3.643, 23.121], [8.472, 9.933, 19.449], [3.301, 2.497, 23.546], [8.794, 8.512, 17.604], [4.918, 4.946, 19.486], [6.798, 1.06, 22.021], [1.72, 4.195, 16.181], [10.489, 3.655, 19.103], [8.552, 3.643, 23.121], [5.136, 10.037, 19.298], [6.844, 0.672, 19.964], [6.514, 1.087, 16.114], [10.3, 1.056, 22.02], [5.05, 4.894, 21.535], [9.94, 9.134, 15.281], [10.264, 1.414, 13.804], [8.684, 9.795, 16.242], [0.44, 8.291, 15.476], [6.18, 6.507, 15.808], [4.115, 9.12, 14.502], [4.729, 7.124, 14.949], [8.401, 0.795, 15.149], [4.814, 10.227, 13.886], [1.631, 6.061, 17.909], [8.122, 3.444, 18.071], [5.345, 0.658, 14.66], [6.947, 9.444, 16.19], [3.355, 8.942, 19.613], [1.803, 5.95, 15.676], [3.506, 1.002, 19.679], [9.578, 1.536, 14.987], [4.067, 2.196, 18.338], [1.23, 0.97, 17.945], [10.046, 2.25, 16.038], [2.496, 3.226, 16.337]]}, "run_times": ["melt and quench of 2 cells with the learned potential PET-MAD, 64 runs (164 atoms): 2,103 to 6,297 s each on 4 vCPUs (AMD EPYC, Intel Xeon).", "r²SCAN relaxation, 128 runs (164 atoms): 118 to 925 s each on 16 vCPUs (AMD EPYC, Intel Xeon).", "HSE06 single point, 4 runs (164 atoms): 369 to 558 s each on 16 vCPUs (AMD EPYC)."]}